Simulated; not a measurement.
{"formula": "TaVTe3", "space_group": "C2/m", "property": "altermagnetism and spin splitting", "method": {"name": "r²SCAN+rVV10", "program": "dft", "known_error": "Its classing of a given order agreed with a second analysis for all 137 antiferromagnets in our tests, so it is as sure as the calculated order and structure."}, "notes": ["The values leave out spin–orbit coupling.", "The remaining notes are on the crystal's structure and ground state.", "r²SCAN+rVV10 can give a metal moments that are too large, or that the real one lacks, and can choose the wrong order."], "caution": "The crystal's structure or ground state is in some doubt; see the notes after the results.", "values": {"is_altermagnet": false, "largest_spin_moment_within_a_sphere_μB": 1.04}, "structure": {"cell": {"a": 14.612, "b": 3.473, "c": 12.592, "beta": 126.2}, "sites": [["Ta", "4i", 0.0873, 0, 0.1427], ["V", "4i", 0.2625, 0, 0.6157], ["Te", "4i", 0.0861, 0, 0.3628], ["Te", "4i", 0.3233, 0, 0.3042], ["Te", "4i", 0.3939, 0, 0.0245]], "relaxed_in": "r²SCAN+rVV10", "starting_structure": "a calculated one, made by putting other elements into a structure from the Materials Project or the Crystallography Open Database and relaxing it with the learned potential PET-OMat"}, "ground_state": {"method": "r²SCAN+rVV10", "program": "dft", "energy_above_hull_meV_per_atom": 91, "magnetic_order": "antiferromagnetic"}, "notes_on_the_results": {"notes": ["In the calculated order, spins are parallel out to 5.87 Å, and opposed in all of the V–V pairs at 6.40 Å and in none at 6.95 Å. The real crystal's pattern can be another.", "It isn't an altermagnet, since a translation takes one spin's atoms to the other's, which makes the two spins' bands the same at every k-point. None of the orders that were searched is one.", "The remaining notes are on the crystal's structure and ground state.", "The ground state's bands, in r²SCAN+rVV10, touch or overlap only slightly, and that functional can close a real gap.", "Spin–orbit coupling takes the ground state's density of states at the Fermi level from 0.13 to 0.16 per eV per atom."]}}